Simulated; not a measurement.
{"material": "amorphous Sn₄₂Zn₂₇Al₂₅Ga₆ oxide", "nominal_atomic_percent": {"Al": 9.71, "Ga": 2.33, "O": 61.17, "Sn": 16.31, "Zn": 10.49}, "how_its_cells_were_made": "The learned potential PET-MAD-S 1.6 cooled 6 melts of about 99 atoms (starting temperature 3200 to 3500 K) at 71 to 77 K/ps, with its pressure corrected to DFT's, to 45% of their starting temperature, and then to 300 K in a few ps. VASP, in r²SCAN+rVV10 without spin, then relaxed each glass's atoms and volume at 0 K. Springs kept the hot anions from pairing. So fast a quench leaves more disorder than a real glass has, and the composition may really crystallise or unmix.", "cell": "Number 2 of 6. One cell's values scatter about the glass's.", "atoms_in_the_cell": {"Al": 9, "Ga": 3, "O": 60, "Sn": 16, "Zn": 10}, "structure": {"method": "A learned potential's quench, last relaxed in r²SCAN+rVV10 by our DFT code.", "cubic_cell_side_angstrom": 10.506, "positions_angstrom": {"Al": [[3.2, 5.33, 2.8], [2.62, 4.3, 8.86], [3.73, 10.34, 7.6], [9.58, 8.26, 1.4], [0.27, 6.21, 9.95], [8.11, 3.09, 2.68], [0.74, 2.87, 0.34], [4.52, 4.71, 0.63], [0.95, 6.84, 5.17]], "Ga": [[7.5, 2.69, 5.48], [10.05, 1.48, 5.17], [9.6, 1.74, 8.3]], "O": [[4.32, 6.07, 3.9], [3.88, 3.84, 2.13], [0.75, 8.0, 9.24], [3.45, 7.8, 9.3], [3.76, 3.04, 4.52], [0.61, 7.1, 1.1], [0.05, 10.26, 5.14], [4.58, 1.61, 8.25], [5.74, 0.44, 10.42], [0.83, 2.71, 5.09], [10.17, 6.91, 3.81], [2.17, 0.61, 3.65], [2.38, 3.06, 10.12], [6.96, 6.43, 4.14], [3.14, 5.97, 1.15], [10.27, 3.45, 8.21], [2.49, 6.28, 6.24], [5.21, 8.78, 4.69], [7.97, 3.77, 0.96], [2.58, 3.51, 7.34], [5.9, 5.7, 1.19], [7.07, 4.39, 8.96], [0.82, 2.26, 2.0], [0.23, 4.6, 0.52], [3.39, 0.78, 6.09], [10.48, 5.47, 5.85], [2.12, 7.95, 4.25], [9.28, 9.12, 10.4], [5.22, 3.04, 0.18], [3.65, 0.98, 1.49], [7.84, 1.59, 8.92], [8.35, 7.38, 6.26], [2.99, 8.9, 6.74], [2.64, 0.11, 9.06], [7.77, 1.48, 1.75], [6.61, 6.99, 9.32], [9.65, 9.64, 2.52], [9.15, 6.13, 9.3], [5.21, 4.38, 6.55], [7.88, 9.4, 7.67], [7.85, 9.73, 5.05], [5.33, 6.99, 6.68], [9.16, 4.39, 3.34], [6.03, 1.73, 6.02], [8.63, 1.78, 3.97], [1.61, 4.82, 3.32], [1.52, 5.65, 8.84], [4.19, 4.98, 9.32], [6.67, 3.42, 3.77], [1.55, 9.55, 0.88], [5.75, 0.69, 3.3], [0.51, 7.96, 6.52], [6.85, 9.04, 2.09], [7.91, 4.41, 6.1], [8.67, 6.69, 1.5], [5.41, 9.8, 7.24], [4.23, 8.39, 1.78], [8.84, 1.76, 6.52], [0.0, 1.46, 10.06], [10.37, 0.02, 7.87]], "Sn": [[0.59, 10.02, 9.67], [6.99, 2.18, 0.04], [10.44, 5.52, 2.32], [2.06, 2.62, 3.53], [9.49, 9.22, 6.46], [7.89, 10.45, 3.15], [7.6, 5.61, 0.1], [2.7, 7.87, 0.62], [4.16, 2.66, 6.49], [3.82, 1.54, 10.11], [6.62, 8.49, 6.2], [2.07, 7.45, 7.86], [5.15, 10.12, 1.67], [5.68, 5.6, 8.11], [3.8, 7.48, 5.25], [8.72, 5.85, 4.9]], "Zn": [[8.09, 8.23, 9.19], [4.98, 0.22, 5.04], [0.88, 0.11, 2.37], [8.79, 4.65, 7.9], [6.11, 7.19, 2.54], [5.78, 4.99, 4.74], [6.61, 0.7, 7.77], [0.83, 3.96, 6.6], [1.98, 9.88, 5.13], [5.05, 2.55, 3.02]]}}, "density": {"method": "The volume that VASP's r²SCAN+rVV10 gave after the learned potential's quench.", "known_error": "It was 4% from the measured density (root mean square) in 45 oxide glasses and dense films.", "g_per_cm3": 5.68}, "thermal_conductivity": {"method": "Calculated by the harmonic theory of Allen and Feldman, in r²SCAN+rVV10 without spin, by our plane-wave PAW DFT code. That relaxed the cell's atoms again at its volume, to 0.003 eV/Å, and found its force constants by perturbation theory, at 500 eV and Γ. They were interpolated to 4×4×4 wavevectors, with the long-ranged forces of the Born charges. A mode's diffusivity sums its couplings to the others by the heat flux, and we gave that sum's delta function a Gaussian's standard deviation of 1.2 meV, which is four spacings of the lower half of the modes. The modes have Bose–Einstein statistics, and the structure is frozen at every temperature. Anharmonicity, the long free paths of sound waves, any electrons' heat and a film's interfaces are left out.", "known_error": "It usually reads low, and it failed its check on films. For about 55 bulk oxide glasses at room temperature, it gave a median 0.8 of the measured value, and 0.65 to 1.1 for eight in ten. About a quarter of those were measured as diffusivities, which we multiplied by our own heat capacities. For 19 oxide and nitride films the median was 0.8 too, but that range was 0.5 to 1.6, and it predicted the changes between one laboratory's films no better than assuming none. In–Zn and In–Ga–Zn oxides read 0.45 to 0.75, and no oxide of Hf or Zr could be checked. Other temperatures are nearly unchecked, and the cold values can be much lower still, as Si₃N₄'s was at 100 K.", "at_300_k_w_per_m_k": 0.792, "along_x_y_and_z_at_300_k_w_per_m_k": [0.807, 0.776, 0.791], "by_temperature_w_per_m_k": {"100 K": 0.407, "150 K": 0.555, "200 K": 0.661, "250 K": 0.737, "300 K": 0.792, "400 K": 0.861, "500 K": 0.899, "600 K": 0.923}}, "dielectric_response": {"method": "Perturbation theory in r²SCAN+rVV10 by our DFT code, on a shifted 2×2×2 mesh, with the ions' part from the harmonic modes at Γ. One soft mode can dominate that part in a cell.", "known_error": "These weren't themselves checked against measurements. In 356 oxide cells both constants were a median 2% above those of a method in VASP, whose static constant erred by about 25% against measured oxides. That one was 1.6 to 1.8 times too high for five of nine films with much La or Zr, and only 0.4 to 0.6 of the four highest measured constants, those of Nb₂O₅, SrTa₂O₆, LaLuO₃ and a bismuth borate.", "electronic_dielectric_constant": 3.82, "static_dielectric_constant": 12.9, "mean_born_charges_e": {"Al": 2.93, "Ga": 2.93, "O": -2.01, "Sn": 3.94, "Zn": 2.21}}, "run_times": ["r²SCAN+rVV10 relaxation, perturbation theory with a field and Allen–Feldman sums in our DFT code (98 atoms): 695 s on 16 vCPUs (AMD EPYC)."]}